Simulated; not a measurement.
{"property": "XPS core-level shifts at a defect", "host": "bixbyite Sc₂O₃", "formula": "Sc2O3", "space_group": "Ia-3", "defect": "F on a site of O next to N on a site of O", "symbol": "F_O–N_O(0)", "charge": 0, "series": ["Core-level shifts of F in bixbyite Sc₂O₃", "Core-level shifts of N in bixbyite Sc₂O₃", "Core-level shifts of the host's atoms around a guest on a site of O next to N on a site of O in bixbyite Sc₂O₃"], "method": "Every value is calculated by DFT, and not measured, in the plane-wave PAW program VASP 6.6.1. The cell has 160 sites, on a lattice from r²SCAN in our DFT code, with one mean-value k-point, a cutoff of 410 eV and the PAW files F, N, O and Sc_sv. The start is the lowest state of this charge in an earlier search of many sites, shapes and spins, in r²SCAN and HSE06. Its relaxation is in the meta-GGA r²SCAN, as a closed shell. That state's bonds, charges and core levels are used to choose at most three atoms, within 5.5 Å of the defect. On that structure, r²SCAN, the screened hybrid HSE06 and the GGA PBEsol give each one's binding energy as the difference of two total energies (ΔSCF), without and with a whole core hole. Its electron leaves the cell, the valence electrons relax, and the atoms and the other core electrons are held. The hole has no spin, and there is no spin–orbit coupling. Such an energy holds a constant of the PAW file, so only its shift is given, from a reference in the same supercell. Our own code aligns each cell with the perfect one by its far atoms' core levels, and takes out the potential of a charged defect's images, as Kumagai and Oba's point charges (Phys. Rev. B 89, 195205) in the crystal's calculated static permittivity. Bader charges are from critic2, with the smooth valence density summed in the whole density's basins, so they can differ from all-electron ones. The warm-ups start from neutral atoms' density, which in a charged cell draws a harmless warning from VASP's mixer (BRMIX).", "definitions": "A positive shift is to a higher binding energy. It's that between two peaks of one sample, with one Fermi level, in the limit of few defects. A defect that moves the Fermi level also moves all the peaks together, which isn't counted. A charged defect's own potential is counted, with no screening by free carriers or by a nearby defect of the other sign. The initial-state part is from the Kohn–Sham core level in the ground state, and the screening part is the rest, which is negative where the electrons screen the hole better than at the reference. The final state is the one that an SCF with a closed shell reached, and there are no satellites, widths or intensities. Few atoms lie beside a dilute defect, so a shift doesn't show that its peak could be seen. A small v is a vacancy.", "lab_check": "This method missed its lab check, whose mark was a mean miss of 25%. On 36 shifts of a host's atom with one or two known bonds changed, r²SCAN's mean miss was 0.63 eV, or 56% of the measured shifts' mean size (59% in HSE06 and 52% in PBEsol). Of the 34 that were measured at 0.3 eV or more, it gave 33 the right sign and 1 almost no shift, but it gave the smaller shift of Si–H in silicon the wrong sign. All are lines of O, C, Si, Ge or As, so no metal's line was checked, and none was measured at a lone defect in a bulk crystal. They are of the same bond at a surface, at an interface or in a film, where its strain, screening and charge differ. Our shift was too large in 13 of the 14 where our defect was charged (mostly O–H), and too small in 15 of the 22 where it was neutral. On 6 shifts between two forms of a guest, mostly in heavily doped or implanted samples, r²SCAN's mean miss was 2.55 eV (89%), with every sign right. Most of that miss is from two shifts in SiO₂ between forms of opposite charge, which it made about 2.5 times too large.", "known_error": "In our tests in r²SCAN, a cell about twice as large moved 35 shifts at 16 charged defects by a mean 0.02 eV (1.5% of their mean size) and at most 0.08, and 12 shifts at 6 neutral ones by a mean 0.04 eV (6%) and at most 0.15, at a deep defect in silicon. A cutoff of 600 eV with harder PAW files for the light elements moved 20 shifts by a mean 0.01 eV (0.7%). Like atoms' core levels in the perfect cells differ by up to 0.04 eV, and mostly by under 0.01, so a shift of under 0.1 eV means little. Searching 61 defects again, with three times the random moves, found a lower state at 7 of their 183 stable charges (4%).", "lines": [{"line": "F 1s", "atom": "F1", "which": "the defect's own F", "neighbours_in_r²SCAN": "4 Sc at 2.15 to 2.33 Å and 4 O at 2.71 to 2.76 Å", "Bader_charge_in_r²SCAN_e": -0.84, "against": "the line of F_O(+1) in the same crystal", "shift_eV": {"r²SCAN": -0.39, "HSE06": -0.43, "PBEsol": -0.37}, "agreement_between_methods": "The three methods agree on the sign. They span 0.06 eV, or 15% of their mean size.", "parts_in_r²SCAN_eV": {"initial_state": -0.36, "screening": -0.03}, "alignment_and_images_included_in_r²SCAN_eV": -0.2, "reference_sites_in_r²SCAN": [{"neighbours": "4 Sc at 2.18 to 2.31 Å and 5 O at 2.69 to 2.75 Å", "Bader_charge_e": -0.84}]}, {"line": "N 1s", "atom": "N2", "which": "the defect's own N", "neighbours_in_r²SCAN": "4 Sc at 2.03 to 2.10 Å", "Bader_charge_in_r²SCAN_e": -1.73, "against": "the line of N_O(-1) in the same crystal", "shift_eV": {"r²SCAN": 0.35, "HSE06": 0.38, "PBEsol": 0.33}, "agreement_between_methods": "The three methods agree on the sign. They span 0.05 eV, or 14% of their mean size.", "parts_in_r²SCAN_eV": {"initial_state": 0.34, "screening": 0.01}, "alignment_and_images_included_in_r²SCAN_eV": 0.21, "reference_sites_in_r²SCAN": [{"neighbours": "4 Sc at 2.04 to 2.11 Å", "Bader_charge_e": -1.72}]}, {"line": "Sc 2p", "atom": "Sc3", "which": "the Sc whose bonds the defect changes most, or one of several such, which is on or near a site of its own, 2.0 Å from the nearest part of the defect", "neighbours_in_r²SCAN": "1 N at 2.03 Å, 4 O at 2.03 to 2.21 Å and 1 F at 2.33 Å", "Bader_charge_in_r²SCAN_e": 2.02, "against": "the line of Sc on the same kind of site in the perfect crystal", "shift_eV": {"r²SCAN": -0.56, "HSE06": -0.62, "PBEsol": -0.52}, "shift_from_the_mean_line_of_all_its_sites_eV": {"r²SCAN": -0.59, "HSE06": -0.65, "PBEsol": -0.54}, "agreement_between_methods": "The three methods agree on the sign. They span 0.10 eV, or 18% of their mean size.", "parts_in_r²SCAN_eV": {"initial_state": -0.33, "screening": -0.23}, "alignment_and_images_included_in_r²SCAN_eV": 0.0, "reference_sites_in_r²SCAN": [{"share": 0.25, "neighbours": "6 O at 2.12 Å", "Bader_charge_e": 2.08, "shift_from_the_mean_eV": 0.07}, {"is_this_atom's": true, "share": 0.75, "neighbours": "6 O at 2.08 to 2.16 Å", "Bader_charge_e": 2.07, "shift_from_the_mean_eV": -0.02}]}], "structure_in_r²SCAN": {"shape": "One F lies on a 4-fold site of O, with 4 Sc at 2.15 to 2.33 Å and 4 O at 2.71 to 2.76 Å. One N lies on a 4-fold site of O, with 4 Sc at 2.03 to 2.10 Å. Those two atoms are 2.80 Å apart.", "largest_force_eV_per_Å": 0.03, "triplet_above_the_closed_shell_at_this_structure_and_k_point_eV": 4.07, "nearest_and_most_shifted_atoms": {"columns": "atom, x, y and z (Å from the defect's middle), Bader charge (e), and initial-state shift (eV; F 1s, N 1s, O 1s and Sc 2p) from its own site in the perfect crystal, or for one of the defect's own atoms from its reference", "rows": ["F1 -1.379 -0.224 0.054 -0.84 -0.36", "N2 1.379 0.224 -0.054 -1.73 +0.34", "Sc3 -0.007 1.221 -1.151 +2.02 -0.33", "Sc4 0.384 -0.925 1.371 +2.02 -0.30", "Sc5 2.689 -1.242 -0.780 +2.02 -0.48", "Sc6 2.688 1.176 1.277 +2.03 -0.44", "Sc7 -2.256 -1.328 -1.567 +2.07 +0.19", "Sc8 -2.225 1.281 1.406 +2.08 +0.16", "O9 -0.895 0.260 2.675 -1.39 +0.04", "O10 -0.821 -0.112 -2.596 -1.39 +0.05", "O11 -3.117 -2.315 0.019 -1.38 +0.13", "O12 1.328 -2.491 0.410 -1.38 -0.08", "O13 -0.820 2.457 0.388 -1.39 +0.04", "O14 1.808 -0.203 2.659 -1.37 +0.04", "O15 4.139 -0.099 0.381 -1.38 -0.11", "O16 1.432 2.167 -2.231 -1.37 +0.04", "O17 -3.595 -2.447 -2.671 -1.37 +0.19", "O18 -3.147 2.603 2.628 -1.37 +0.22"]}, "references": {"F_O(+1)": "One F lies on a 4-fold site of O, with 4 Sc at 2.18 to 2.31 Å and 5 O at 2.69 to 2.75 Å.", "N_O(-1)": "One N lies on a 4-fold site of O, with 4 Sc at 2.04 to 2.11 Å."}, "primitive_cell_Å": ["4.9169 4.9169 4.9169", "4.9169 -4.9169 -4.9169", "-4.9169 4.9169 -4.9169"], "supercell_matrix": [[1, 2, 1], [-2, -1, -1], [-1, 0, 1]], "nearest_image_Å": 13.9}, "run_times": ["r²SCAN relaxation in VASP, with core levels and a triplet's single point, 3 runs (160 atoms): 789 to 1,519 s each on 16 vCPUs (AMD EPYC).", "r²SCAN relaxation of the perfect cell in VASP, with core levels (160 atoms): 527 s on 16 vCPUs (AMD EPYC).", "r²SCAN single point in VASP, and its Bader charges in critic2, 4 runs (160 atoms): 238 to 447 s each on 16 vCPUs (AMD EPYC, Intel Xeon).", "r²SCAN single points without a core hole and with each, in VASP, from a semilocal warm-up, 5 runs (160 atoms): 602 to 2,747 s each on 16 vCPUs (AMD EPYC, Intel Xeon).", "HSE06 single point without a core hole, in VASP, from a semilocal warm-up, 4 runs (160 atoms): 1,809 to 2,474 s each on 16 vCPUs (AMD EPYC, Intel Xeon).", "HSE06 single point with a core hole, in VASP, from a semilocal warm-up, 8 runs (160 atoms): 1,684 to 2,953 s each on 16 vCPUs (AMD EPYC, Intel Xeon).", "PBEsol single points without a core hole and with each, in VASP, from a semilocal warm-up, 5 runs (160 atoms): 275 to 1,723 s each on 16 vCPUs (AMD EPYC, Intel Xeon).", "PBEsol single point without a core hole, in VASP, from a semilocal warm-up (160 atoms): 157 s on 16 vCPUs (AMD EPYC)."]}